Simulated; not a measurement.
{"formula": "Mo6Mn6P7", "space_group": "P-6", "property": "magnetic ground state among collinear orders", "method": {"name": "r²SCAN", "program": "dft", "known_error": "On metals of V to Ni other than oxides and halides in our tests, it told rightly whether a magnet has a net moment or is an antiferromagnet in 82 of 96, made strong magnets' net moments 14% too large on average, and gave moments to 13 of 22 that have no magnetic order. Its competing phases and elements may have used any of our builds. Put on one zero, their energies agreed within 0.13 meV per atom in nine of ten, but about one magnetic run in fifty ended in another state."}, "notes": ["The moments are spins alone, and a site's is that within a sphere whose radius is about 0.4 of its atom's shortest bond.", "A label such as Mo1 counts that element's sites, in the structure's order.", "Plain r²SCAN's moments in the antiferromagnetic metals that we tested were about right where the measured ones are large, but 1 to 2 μB too high where those are about 2 μB or less. Plain r²SCAN also gives moments, small or large, to many metals that have no magnetic order."], "caution": "Some of these results are doubtful; see the notes after them.", "structure": {"cell": {"a": 9.462, "c": 3.364}, "sites": [["Mo", "3j", 0.1347, 0.498, 0], ["Mo", "3k", 0.5026, 0.364, 0.5], ["Mn", "3j", 0.0171, 0.7646, 0], ["Mn", "3k", 0.2198, 0.0157, 0.5], ["P", "1a", 0, 0, 0], ["P", "3j", 0.4446, 0.1532, 0], ["P", "3k", 0.1553, 0.7031, 0.5]], "relaxed_in": "r²SCAN", "starting_structure": "a calculated one from the Materials Project"}, "values": {"magnetic_order": "antiferromagnetic", "kind_of_order_is_decided_in_this_method": true, "net_moment_μB_per_formula_unit": 0.0, "site_moments_μB": {"Mo1": [0.12, -0.12, 0.03, -0.03], "Mo2": [0.2, -0.2, 0.09, -0.09], "Mn1": [3.04, -3.04, 2.98, -2.98], "Mn2": [3.63, -3.63], "P1": [0.04, -0.04]}, "list_of_orders": [{"order": "the ground state's order (spins opposed in all of the Mn1–Mn2 pairs at 2.75 Å, 1/3 at 5.42 Å and 1/3 at 7.49 Å)", "energy_meV_per_magnetic_atom": -118}, {"order": "spins opposed in all of the Mn1–Mn2 pairs at 2.75 Å, all at 5.42 Å and all at 7.49 Å", "energy_meV_per_magnetic_atom": -109}, {"order": "spins opposed in 1/3 of the Mn1–Mn2 pairs at 2.75 Å, 2/3 at 5.42 Å and none at 7.49 Å", "energy_meV_per_magnetic_atom": -17.9}, {"order": "spins opposed in 1/3 of the Mn1–Mn2 pairs at 2.75 Å, 2/3 at 5.42 Å and 2/3 at 7.49 Å", "energy_meV_per_magnetic_atom": -15.7}, {"order": "parallel spins", "energy_meV_per_magnetic_atom": 0}]}, "ground_state": {"method": "r²SCAN", "program": "dft", "energy_above_hull_meV_per_atom": 0}, "notes_on_the_results": {"notes": ["By their coarse meshes of k-points, the list's energies can be several meV off.", "Spins are opposed in all of the Mn1–Mn2 pairs at 2.75 Å and in none of the Mn1–Mn1 pairs at 3.36 Å.", "This is the lowest state found from 29 collinear starts. The list's distances and energies, per Mn, are from rougher runs with fewer k-points, on one structure close to the final one. With the two compared states relaxed and with the full k-points, this state lies 52 meV per Mn below parallel spins. The list leaves out further states, from +5.0 up.", "In its magnetic order, a distortion shifts atoms by up to 0.02 Å, which is averaged out in the structure that is given."]}}